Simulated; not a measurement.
{"formula": "Ag3VCl2F6", "space_group": "C2/m", "property": "orbital make-up of the electronic states", "method": {"name": "r²SCAN, with Löwdin's projections of the states", "program": "our DFT code", "known_error": "In our tests on 61 crystals, our DFT code and VASP agreed within 0.05 eV on a centre and 1 point on a share nine times in ten, but another choice of orbitals often changes a share by 10 to 60% of itself, and typically moves a centre by 0.1 eV, or by 0.3 for an early metal's d and 0.7 for a metal's p."}, "notes": ["Our DFT code projects the states on free atoms' orbitals, made orthogonal by Löwdin's method, and our own script averages over energy, so counts and shares are approximate.", "A shell's centre is the mean energy of the middle 80% of its filled states, over all its element's atoms, and its marks are the means around their 10% and 90% points. Its count includes its share of the bonds, so a formally empty shell has one too.", "What a shell has below the lowest energy that is counted, as in the 2s bands of N, O and F, is left out, so its count can be short.", "Energies are from the valence-band top, and states are counted down to −12 eV. A shell may have gaps between its marks, so its centre is a mean and needn't be a level. Weight in a distant band can pull a mark far out, and the centre too.", "The shares of the highest filled and the lowest empty state are means over any states that are degenerate with them. Those within 0.3 eV can differ, since a flatter band nearby can outweigh that state.", "The rest of the states lies in shells that aren't named, such as most elements' outer s, or in no orbital, as between the atoms. Most metals' empty p shells aren't projected on, so their neighbours' counts and shares take in part of that weight.", "The remaining notes are on the crystal's structure and ground state.", "r²SCAN puts Cu's and Ag's filled d levels too high, so such a compound's gap is typically 1 to 2 eV too narrow, and can close."], "structure": {"cell": {"a": 13.177, "b": 6.646, "c": 4.578, "beta": 90.29}, "sites": [["Ag", "2a", 0, 0, 0], ["Ag", "4f", 0.25, 0.25, 0.5], ["V", "2d", 0, 0.5, 0.5], ["Cl", "4i", 0.1848, 0, 0.1505], ["F", "4i", 0.3911, 0, 0.7316], ["F", "8j", 0.0599, 0.3072, 0.7154]], "relaxed_in": "r²SCAN", "starting_structure": "a calculated one from the Alexandria database"}, "values": {"filled_shells": {"Ag 4d": {"electrons_per_atom": 9.9, "centre_eV": -1.91, "lower_mark_eV": -3.7, "upper_mark_eV": -0.9}, "V 3d": {"electrons_per_atom": 2.6, "centre_eV": -6.22, "lower_mark_eV": -6.9, "upper_mark_eV": -2.4}, "Cl 3p": {"electrons_per_atom": 5.5, "centre_eV": -2.99, "lower_mark_eV": -4.8, "upper_mark_eV": -0.6}, "F 2p": {"electrons_per_atom": 5.5, "centre_eV": -4.86, "lower_mark_eV": -6.5, "upper_mark_eV": -3.5}}, "shares_within_0.3_eV_of_the_valence_band_top_percent": {"Ag 4d": 53, "Cl 3p": 29, "V 3d": 5, "F 2p": 4, "the rest": 9}, "shares_within_0.3_eV_of_the_conduction_band_bottom_percent": {"V 3d": 71, "F 2p": 22, "Ag 4d": 3, "Cl 3p": 1, "the rest": 3}, "shares_of_the_highest_filled_state_percent": {"Ag 4d": 53, "Cl 3p": 40, "F 2p": 2, "the rest": 5}, "shares_of_the_lowest_empty_state_percent": {"V 3d": 75, "F 2p": 21, "the rest": 4}}, "ground_state": {"method": "r²SCAN", "program": "our DFT code", "energy_above_hull_meV_per_atom": 0, "magnetic_order": "none"}, "run_times": {"this_property": ["Our DFT code, r²SCAN single point with density of states (12 atoms, 175 k-points, 1,200-point k-mesh for the density of states): 44 s on 16 vCPUs (Intel Xeon)."]}}